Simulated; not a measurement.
{"material": "amorphous SiO₂/largely crystalline HfO₂ with an oxide layer of 50% In and 50% Sc", "family": "dipole layers between amorphous silica and largely crystalline hafnia", "design": {"dopant": "In", "codopant": "Sc", "share": 50}, "added_cations_1e14_per_cm2": {"In": 3.63, "Sc": 3.63}, "method": "Learned potentials made this structure. NEP89 quenched the two films, and PET-MAD relaxed them, and then, with every mass set to 25 u, melted the middle of the stack at 5000 K, held it at 3200 K for 4.5 ps, cooled it to 1400 K in 9 ps and then to 100 K, and relaxed it. r²SCAN in our DFT code at 500 eV (PAW, Γ point, dipole correction) then relaxed it for up to 12 steps, towards 0.12 eV/Å. Atoms tagged 0 stayed where the potentials put them, and those tagged 2 moved as one body. The undoped stacks' and crystalline oxides' values were calculated beforehand in our DFT code, with the same PAW files. A threshold shift is the vacuum step of a blank, which is the same stack with a layer of HfO₂, less this stack's.", "check_against_measurements": {"summary": "This method missed its check against measured shifts twice. At first, against the stack with no layer, only three of La, Al, Y, Mg and Sc had the right sign, where four were asked. The blank was brought in after that, and Ti, Ta, Sr and three lanthanides were tried, the last with Y standing in for them in the melt. Differences between layers were then 0.32 V off (root mean square), where 0.25 was allowed and predicting no change gives 0.44. Against the blank, ten of the 11 shifts were too negative, and two of the three measured as positive weren't reproduced. The most negative shift was about twice the largest reported for it, and for the four new elements with negative measured shifts, differences were no better than predicting none. So the check supports a large change's direction, and not its size. Most measured doses are unknown, and two values are inferred from abstracts. The other elements, and the gap, thickness and energy, are unchecked.", "properties": {"threshold shift": {"bar": "missed, with differences between layers 0.32 V off, where 0.25 was allowed and predicting no change gives 0.44, and two of three measured positive shifts not reproduced", "least_change_taken_as_resolved": "0.75 V"}}}, "limits": "There is no silicon channel, gate metal or fixed charge, and the layer was put at the interface by hand. The potentials have no explicit long-range electrostatics. PET-MAD's energies favour large dipoles more than r²SCAN's do, so it probably exaggerates differences between layers. The slab's free faces can set its gap. The melt's height is fixed by an assumed volume for each oxide, which the added thickness mostly repeats.", "zero_of_the_shifts": "The blank only adds HfO₂ to HfO₂, which should shift nothing, yet its vacuum step lies 0.26 ± 0.05 V from that of the stack with no layer, for an unknown cause. So the zero of these shifts is unsure by about that much, and those from the blank were mostly more negative than the measured ones. This layer's mean shift is negative from the blank and positive from the stack with no layer, so the calculation doesn't show which way it moves a threshold.", "cells": 127, "threshold_shift_V": {"mean": -0.08, "standard_error": 0.066}, "added_thickness_angstrom": {"mean": 2.234, "standard_error": 0.021}, "slab_gap_r2SCAN_plus_HSE06_opening_eV": {"mean": 4.362, "standard_error": 0.046}, "energy_per_cation_from_crystalline_oxide_eV": {"mean": 0.315, "standard_error": 0.032}, "single_cells_shifts_V": [0.01, -0.57, 0.86, 0.19, -0.95, 1.2, 0.63, -1.01, -0.3, 0.59, -0.79, 0.57, -1.38, 0.09, 0.92, -1.03, -0.24, -0.09, 0.16, -0.68, -0.67, 1.2, 0.6, 0.21, 0.27, 0.95, -0.67, 0.04, -0.17, 0.06, -0.49, -0.62, -0.3, -0.55, 0.85, -0.27, -0.23, 0.57, 0.95, -0.1, -0.87, -0.06, 0.93, -0.77, 0.62, -0.07, 0.31, 0.02, 1.05, 0.31, -0.64, -0.17, 0.17, -1.1, 0.99, -1.32, 0.21, -0.49, 0.22, -0.66, -0.76, 0.59, -0.3, 0.31, -0.08, -1.27, -0.41, 1.09, -0.65, 0.47, 1.27, 0.98, 0.61, -0.1, -1.72, -0.55, 0.11, -1.35, 0.4, -0.83, 0.64, 1.32, -0.38, -0.33, -0.06, -1.35, -1.56, -0.64, -0.42, 0.3, -0.83, 0.83, 0.88, -1.91, 0.45, -1.1, 0.19, 0.1, -0.48, -0.76, -1.64, 0.76, -0.13, -0.02, 0.07, 1.29, 0.32, -0.58, -0.98, 0.89, -0.8, 0.01, -0.3, -0.85, -0.44, 0.39, -1.3, 1.14, -0.36, -0.16, 0.91, 0.31, 0.94, -0.77, -0.29, 0.42, -0.17], "report": "Means over 127 cells, each ± its standard error. Learned potentials melted, quenched and relaxed them, and r²SCAN relaxed their middles further.\nLeft out: 1 because the gap was under 0.2 eV.\nThreshold shift from the blank: −0.08 ± 0.07 V. Single cells scatter by 0.74 V, with quartiles of −0.64, −0.08 and +0.46 V.\nThat is a dipole of −0.03 ± 0.02 D for each added cation, counted positive where the hafnia's side is positive.\nFrom the stack with no layer, the shift would be +0.19 ± 0.07 V. The check against measurements didn't settle which zero is better. The two zeros give opposite signs here.\nFormal ionic charges on the same atoms, with no electronic screening, would give −0.24 ± 0.29 V from the blank.\nIn 4 of the cells, HSE06 at fixed atoms moves the shift by +0.00 ± 0.03 V. That isn't included.\nNo measured shift was compared for In.\nMeasured with Sc alone, in other stacks: −0.05 V for a whole film of its oxide, with fixed charge taken out (Adachi et al., ECS Transactions 11(4), 157, 2007).\nIn: effective coordination number 4.6, with In–O bonds of 2.12 Å. Of its oxygens, 43% also bind Si and 57% Hf. Its depths have a standard deviation of 2.0 Å.\nSc: effective coordination number 4.8, with Sc–O bonds of 2.07 Å. Of its oxygens, 41% also bind Si and 60% Hf. Its depths have a standard deviation of 1.9 Å.\nAgainst the stack with no layer, Si–O–Si bridges change by −2.7 ± 0.2 a cell, and oxygens on just one Si by +5.6 ± 0.4. Against the blank, whose HfO₂ itself opens about two bridges, they change by −0.7 ± 0.2 and +1.5 ± 0.4.\nThickness added to the stack with no layer: +2.23 ± 0.02 Å. The melt was held 2.34 Å taller, by an assumed 32.2 Å³ for each added cation with its oxygen, so this thickness mostly repeats an input.\nGap of the whole slab: 4.36 ± 0.05 eV, against 5.09 in the blank. It is r²SCAN's mean of 3.27 eV, plus the 1.09 eV that HSE06 adds in 4 of the cells.\nIn r²SCAN the highest filled state lies 95% on O, with 27% in the two unmelted outer layers. In r²SCAN the lowest empty state lies 52% on O, 32% on In, 8% on Hf, with 6% in the two unmelted outer layers. A state's shares are as our DFT code divides it among the atoms, and another division would give other shares.\nEnergy to take in a cation from In₂O₃ (space group 206, relaxed in r²SCAN in VASP) and Sc₂O₃ (space group 206, relaxed in r²SCAN in VASP): +0.32 ± 0.03 eV. It includes what the fast quench leaves in the glass.\nr²SCAN's root mean square force on the melted atoms was 0.16 eV/Å before it relaxed them. The largest force left in a cell has a median of 0.10 eV/Å, and is at most 1.57.", "run_times": ["melt and quench of 2 cells with the learned potential PET-MAD, 64 runs (164 atoms): 2,557 to 7,213 s each on 4 vCPUs (AMD EPYC, Intel Xeon).", "r²SCAN relaxation in our DFT code, 128 runs (164 atoms): 101 to 719 s each on 16 vCPUs (AMD EPYC, Intel Xeon).", "HSE06 single point in our DFT code, 4 runs (164 atoms): 594 to 761 s each on 16 vCPUs (AMD EPYC, Intel Xeon)."]}